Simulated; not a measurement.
{"formula": "Bi2MgSnO6", "space_group": "P2_1/c", "property": "elastic stiffness", "method": {"name": "r²SCAN, from the stresses under strains of about 1% with the atoms relaxed, at 0 K", "program": "dft", "known_error": "In our tests of r²SCAN on semiconductors and insulators without moments, the bulk modulus was typically 6% from the measured one (167 crystals), and the shear modulus 4%, mostly too high (57)."}, "notes": ["The constants are the independent ones, in Voigt's notation, with x along a and y in the plane of a and b.", "The first three moduli are a polycrystal's, as Hill's means of Reuss's and Voigt's bounds, and they give the sound speeds and the Debye temperature. The hydrostatic bulk modulus is a single crystal's, in the limit of zero pressure. The minimum conductivity is Cahill's estimate of what vibrations alone would carry in the same solid fully disordered, at high temperature, and isn't the crystal's.", "An elastically stable crystal can still have unstable vibrations.", "The values leave out spin–orbit coupling.", "The remaining notes are on the crystal's structure and ground state.", "With spin–orbit coupling a gap in r²SCAN is usually too narrow, so it needn't be nearer the real one than the gap without."], "structure": {"cell": {"a": 5.509, "b": 5.831, "c": 9.649, "beta": 124.54}, "sites": [["Bi", "4e", 0.2411, 0.0447, 0.7501], ["Mg", "2a", 0, 0, 0], ["Sn", "2d", 0.5, 0, 0.5], ["O", "4e", 0.1373, 0.1877, 0.4504], ["O", "4e", 0.2681, 0.6962, 0.4483], ["O", "4e", 0.3621, 0.0341, 0.2512]], "relaxed_in": "r²SCAN", "starting_structure": "a calculated one from the Alexandria database"}, "values": {"bulk_modulus_GPa": 146, "shear_modulus_GPa": 69.1, "young_modulus_GPa": 179, "poisson_ratio": 0.3, "elastically_stable": true, "elastic_constants_GPa": {"C11": 239, "C12": 98.2, "C13": 106, "C22": 220, "C23": 110, "C33": 226, "C44": 90.9, "C55": 80.6, "C66": 56.4, "C15": 1.2, "C25": 0.9, "C35": -2.7, "C46": 1.3}, "density_g_per_cm3": 8.55, "hydrostatic_bulk_modulus_GPa": 146, "bulk_modulus_bounds_GPa": [146, 146], "shear_modulus_bounds_GPa": [67.8, 70.4], "universal_anisotropy_index": 0.19, "bulk_over_shear_modulus": 2.11, "young_moduli_along_x_y_z_GPa": [177, 155, 155], "linear_compressibilities_along_x_y_z_per_TPa": [2.2, 2.47, 2.2], "longitudinal_sound_speed_km_per_s": 5.28, "transverse_sound_speed_km_per_s": 2.84, "mean_sound_speed_km_per_s": 3.17, "debye_temperature_K": 404, "minimum_lattice_thermal_conductivity_W_per_m_K": 1.1}, "ground_state": {"method": "r²SCAN", "program": "dft", "energy_above_hull_meV_per_atom": 41, "magnetic_order": "none"}, "notes_on_the_results": {"notes": ["The remaining notes are on the crystal's structure and ground state.", "Without spin–orbit coupling, a wide gap in r²SCAN of an oxide of Bi is typically within about 10% of the measured edge of absorption."]}, "run_times": {"this_property": ["r²SCAN relaxation in a fixed cell for the elastic constants, 9 runs (20 atoms, 72 k-points): from 13 s (1 step) to 29 s (6 steps) on 16 vCPUs (Intel Xeon), summing to 3.3 min."]}}